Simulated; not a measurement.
{"formula": "K2MgNp2Se6", "space_group": "C2/m", "property": "band gap", "method": {"name": "HSE06, without phonons or spin–orbit coupling", "program": "dft", "known_error": "We have no test on such magnets, and in our tests on four magnetic dioxides of actinides HSE06 missed the measured gap by 0.3 eV on average."}, "notes": ["Spin–orbit coupling, which is left out, splits a partly filled f shell, and may change this gap markedly.", "Coordinates of k are in the reciprocal axes of the conventional cell.", "The remaining notes are on the crystal's structure and ground state.", "A partly filled 5f shell has several states in r²SCAN, and a calculation can end in one that is up to 0.1 eV per atom above the lowest, with another gap and another ranking of the magnetic orders.", "The ground state's moments on neptunium are the spins alone, without the orbital moments that spin–orbit coupling brings. The real moments on neptunium, and their order, may be quite different, or they may vanish.", "r²SCAN puts the filled 5f levels of neptunium too high and the empty ones too low, so the real gap may be much wider than r²SCAN's.", "r²SCAN+rVV10 can choose the wrong magnetic order, or give one to a crystal that really has none."], "structure": {"cell": {"a": 7.094, "b": 12.276, "c": 8.028, "beta": 106.93}, "sites": [["K", "4g", 0, 0.1655, 0], ["Mg", "2c", 0, 0, 0.5], ["Np", "4h", 0, 0.3337, 0.5], ["Se", "4i", 0.2622, 0, 0.3005], ["Se", "8j", 0.2324, 0.166, 0.7013]], "relaxed_in": "r²SCAN+rVV10", "starting_structure": "a calculated one from the Alexandria database"}, "values": {"band_gap_eV": 2.55, "gap_type": "indirect", "valence_top_at": "Γ", "conduction_bottom_at": "zone-boundary point k = (0, 1, 0.5)", "least_direct_gap_eV": 2.6, "least_direct_gap_at": "zone-boundary point k = (0.5, 0.5, −0.5)", "band_gap_with_spin_orbit_eV": null}, "ground_state": {"method": "r²SCAN+rVV10", "program": "dft", "energy_above_hull_meV_per_atom": 30, "band_gap_eV": 1.39, "band_gap_with_spin_orbit_eV": 1.14, "magnetic_order": "antiferromagnetic"}, "notes_on_the_results": {"notes": ["HSE06 with spin–orbit coupling isn't set up here for magnets. The change that the coupling makes in r²SCAN+rVV10 would leave a gap of 2.30 eV, but what it does to this partly filled shell there needn't hold in HSE06."]}, "run_times": {"this_property": ["HSE06 single point with band energies, 2 runs (11 atoms, 3×3×3 k-mesh, bands at 10 k-points, spin-polarised): 7.9 to 12 min each on 16 vCPUs.", "PBEsol+U single point, 2 runs (11 atoms, 8 k-points, spin-polarised): 7 to 16 s each on 4 vCPUs (AMD EPYC).", "PBEsol+U search for the lowest filling of the orbitals (11 atoms, 8 k-points, spin-polarised, light settings): 66 s on 4 vCPUs (AMD EPYC).", "Together these used 5.4 vCPU-hours."]}}